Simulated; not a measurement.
{"formula": "La5Pd6", "space_group": "Cmmm", "property": "relaxed structure and formation energy", "method": {"name": "r²SCAN", "program": "dft", "known_error": "On alloys and other crystals with few anions or none in our tests, it missed measured formation enthalpies by 0.05 eV per atom and volumes by 1.5% on average. Its competing phases and elements may have used any of our builds. Put on one zero, their energies agreed within 0.13 meV per atom in nine of ten, but about one magnetic run in fifty ended in another state."}, "notes": ["A learned potential took the relaxation's first steps, and DFT finished it. No distortion of lower symmetry was looked for, except any that an order of spins or orbitals brings, so the crystal may be unstable against one.", "The hull is built from a list of measured and predicted phases of these elements, in the same method. Most of those were relaxed by a learned potential and then loosely by DFT, which in a few left the potential's cell as it was.", "In our tests the cohesive energies of 22 transition metals missed by 0.4 eV per atom on average, and a compound carries its elements' errors in proportion.", "The states at the Fermi level are averaged over about 0.1 eV.", "A label such as La1 counts that element's sites, in the structure's order.", "Our list of phases has no other structure of this formula, so none was compared."], "structure": {"cell": {"a": 4.355, "b": 31.44, "c": 4.001}, "sites": [["La", "2a", 0, 0, 0], ["La", "4i", 0, 0.3864, 0], ["La", "4j", 0, 0.1994, 0.5], ["Pd", "4i", 0, 0.2823, 0], ["Pd", "4j", 0, 0.0991, 0.5], ["Pd", "4j", 0, 0.4577, 0.5]], "relaxed_in": "r²SCAN", "before_relaxation": {"source": "a calculated one from the Alexandria database", "space_group": "Cmmm", "cell": {"a": 4.439, "b": 31.135, "c": 4.003}, "sites": [["La", "2a", 0, 0, 0], ["La", "4i", 0, 0.3857, 0], ["La", "4j", 0, 0.1996, 0.5], ["Pd", "4i", 0, 0.2824, 0], ["Pd", "4j", 0, 0.0997, 0.5], ["Pd", "4j", 0, 0.4571, 0.5]]}}, "values": {"formation_energy_eV_per_atom": -0.839, "energy_above_hull_meV_per_atom": 18, "cohesive_energy_eV_per_atom": 4.86, "band_gap_eV": 0.0, "states_at_fermi_level_per_eV_per_atom": 0.69, "unenhanced_sommerfeld_coefficient_mJ_per_K2_per_mol_of_atoms": 1.62, "density_g_per_cm3": 8.08, "volume_Å3_per_atom": 24.9, "magnetic_order": "none", "dimensions_of_bonding": 3, "is_polar": false, "nearest_neighbours_Å": {"Pd–Pd": 2.66, "La–Pd": 2.99}, "neighbours": {"La1": "12 Pd (8 at 3.24 and 4 at 3.70 Å) and 2 La at 4.00 Å", "La2": "7 Pd (4 at 2.99, 2 at 3.00 and 1 at 3.27 Å) and 6 La at 4.00 Å", "La3": "7 Pd (4 at 3.01, 1 at 3.15 and 2 at 3.29 Å) and 8 La (2 at 3.86 and 6 at 4.00 Å)", "Pd1": "2 Pd at 2.98 Å and 7 La (4 at 3.01, 1 at 3.27 and 2 at 3.29 Å)", "Pd2": "2 Pd at 2.82 Å and 7 La (4 at 2.99, 1 at 3.15 and 2 at 3.70 Å)", "Pd3": "3 Pd (1 at 2.66 and 2 at 2.82 Å) and 6 La (2 at 3.00 and 4 at 3.24 Å)"}, "lowest_mixture_of_other_formulas": [{"formula": "LaPd", "space_group": "Cmcm", "share_of_atoms": 0.636, "formation_energy_eV_per_atom": -0.844, "structure_is_from": "the Materials Project"}, {"formula": "La3Pd5", "space_group": "Fdd2", "share_of_atoms": 0.364, "formation_energy_eV_per_atom": -0.879, "structure_is_by_analogy": true}], "energy_above_that_mixture_meV_per_atom": 18}, "notes_on_the_results": {"notes": ["The formation energy is relative to double hcp La and fcc Pd (ferromagnetic in r²SCAN, unlike the real metal; the moments lower that metal by about 10 meV per Pd atom).", "The relaxed crystal is itself among the listed phases, one from Alexandria.", "No lower state came from starting with parallel or opposed spins."]}, "run_times": {"relaxation_and_ground_state": ["The learned potential PET-MAD, first guess at the structure, which DFT may not use (11 atoms): 13 s on 4 vCPUs (AMD EPYC).", "r²SCAN single point, 11 runs (11 atoms): from 12 s (128 k-points, light settings) to 38 s (128 k-points, spin-polarised, light settings) on 4 vCPUs (AMD EPYC), summing to 4.0 min.", "r²SCAN single point, 2 runs (22 atoms, spin-polarised, light settings): 20 s (64 k-points) and 26 s (80 k-points) on 16 vCPUs (AMD EPYC).", "r²SCAN relaxation (11 atoms, 140 k-points, 6 steps): 25 s on 16 vCPUs (AMD EPYC).", "r²SCAN single point with band energies (11 atoms, 168 k-points, bands at 166 k-points): 16 s on 16 vCPUs (AMD EPYC).", "Together these used 40 vCPU-minutes."]}}